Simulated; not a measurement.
{"material": "β-In₀.₂₅Ga₁.₇₅O₃/β-AlIn₀.₅Ga₀.₅O₃ on β-AlIn₀.₅Ga₀.₅O₃(010)", "family": "junctions of β-Ga₂O₃'s alloys", "design": {"substrate": "beta-AlIn0.5Ga0.5O3", "face": "010", "first": "beta-In0.25Ga1.75O3", "second": "beta-AlIn0.5Ga0.5O3"}, "junction": "β-In₀.₂₅Ga₁.₇₅O₃/β-AlIn₀.₅Ga₀.₅O₃ on β-AlIn₀.₅Ga₀.₅O₃(010)", "structure": "β-gallia", "substrate": "β-AlIn₀.₅Ga₀.₅O₃", "face": "(010)", "method": {"program": "dft", "version": "0.2.0 for most permittivities and relaxations of superlattices", "settings": "PAW at 520 eV. Each layer is relaxed in r²SCAN as a strained bulk crystal. Its band edges are those of a dielectric-dependent hybrid, which is PBE0 with its share of exact exchange set once to the inverse of the layer's electronic permittivity in r²SCAN. r²SCAN adds the shifts from a finer k-mesh and from spin–orbit coupling. The potentials at the atoms of an r²SCAN superlattice line up the two layers, whose middles are held while the interfaces relax, and the barriers are the mean of its two interfaces'."}, "check_against_measurements": {"summary": "The barrier for electrons was compared with 10 measured junctions of β-(Al,Ga)₂O₃ on β-Ga₂O₃ (Bhuiyan et al., 2020, 2021 and 2023; Wakabayashi et al., 2018), each a valence offset from photoemission plus measured gaps, with up to 52% Al, which was rounded to eighths. Its mean error was 0.07 eV in a value and 0.12 eV in a change between two junctions, but nine of the ten come from one laboratory and are uncertain by 0.15 to 0.2 eV, and four are on (100), which isn't offered here since its calculated value depends by up to 0.2 eV on where the alloy's cell is cut. The barrier for holes, on which the type of alignment rests, failed its check, and the face's effect, alloys with In or more Al, other substrates and the gaps are unchecked.", "properties": {"barrier for electrons": {"bar": "met", "least_change_taken_as_resolved": "0.2 eV"}}, "failed": {"barrier for holes": "an error in a change of 0.133 eV, against a bar of 0.06 and 0.125 for predicting no change"}}, "warnings": "An alloy is one small ordered cell, the interfaces are undoped, and the atoms don't vibrate. Whether a layer could be grown, or would relax its strain, separate or take another structure, is untested.", "definitions": "The barrier for electrons is the second layer's conduction edge less the first's, and that for holes is the first's valence edge less the second's. Of the four methods, the last is the result, and the only one that the check against measurements speaks of. The substrate only sets the lattice in the plane. Strain is positive under tension, against a lattice that in an alloy is interpolated linearly between calculated ones.", "barriers_from_the_first_layer_into_the_second_eV": {"r²SCAN": {"electrons": 0.276, "holes": -0.153}, "HSE06": {"electrons": 0.2, "holes": -0.136}, "dielectric-dependent hybrid": {"electrons": 0.293, "holes": 0.059}, "that hybrid with spin–orbit coupling": {"electrons": 0.293, "holes": 0.059}}, "calculated_alignment": "between straddling and staggered, as one barrier is under 0.1 eV", "layers": [{"material": "β-In₀.₂₅Ga₁.₇₅O₃", "is_an_ordered_model_of_an_alloy": true, "strains_along_the_cell_vectors_in_the_plane_percent": [-0.72, -0.33], "principal_strains_in_the_plane_percent": [-0.83, -0.07], "strain_along_the_growth_percent": 0.28, "mean_bonds_A": {"In–O": 2.138, "Ga–O": 2.008, "Ga–O in tetrahedra": 1.844}, "electronic_permittivity_r2scan": 3.81, "share_of_exact_exchange": 0.263, "orbitals_of_the_edges_r2scan": {"valence": {"O 2p": 0.984, "Ga 3d": 0.011}, "conduction": {"O 2s": 0.31, "O 2p": 0.016, "In 5s": 0.106, "Ga 4s": 0.559, "Ga 4p": 0.009}}, "gap_eV": {"r²SCAN": 2.805, "HSE06": 3.937, "dielectric-dependent hybrid": 4.783, "that hybrid with spin–orbit coupling": 4.784}, "structure_before_relaxing_A": {"symbols": ["O", "O", "O", "O", "O", "O", "O", "O", "O", "O", "O", "O", "In", "Ga", "Ga", "Ga", "Ga", "Ga", "Ga", "Ga"], "cell": [[5.819, 0.0, 0.0], [-2.779204, 12.079406, 0.0], [0.0, 0.0, 3.094342]], "positions": [[0.181521, 1.993102, 0.0], [2.795295, 2.089737, 0.0], [0.116998, 5.991385, 0.0], [2.922798, 6.088021, 0.0], [0.244502, 9.989669, 0.0], [2.858275, 10.086304, 0.0], [4.3124, 0.048318, 1.547171], [1.634103, 3.949966, 1.547171], [4.247877, 4.046601, 1.547171], [-1.20808, 8.032805, 1.547171], [1.405693, 8.12944, 1.547171], [-1.272604, 12.031088, 1.547171], [3.046905, 4.106998, 0.0], [-0.007108, 7.972408, 0.0], [1.382493, 1.932705, 1.547171], [1.657303, 10.146701, 1.547171], [4.375977, 1.087147, 0.0], [-1.33618, 10.99226, 0.0], [0.053422, 4.952557, 1.547171], [2.986375, 7.12685, 1.547171]]}, "structure_after_relaxing_A": {"symbols": ["O", "O", "O", "O", "O", "O", "O", "O", "O", "O", "O", "O", "In", "Ga", "Ga", "Ga", "Ga", "Ga", "Ga", "Ga"], "cell": [[5.819, 0.0, 0.0], [-2.779204, 12.079406, 0.0], [0.0, 0.0, 3.094665]], "positions": [[0.136344, 1.85919, 0.0], [2.731912, 1.953419, 0.0], [0.173263, 6.061735, -0.0], [2.977806, 6.263658, -0.0], [0.241401, 9.998396, 0.0], [2.849867, 10.084739, 0.0], [4.297307, -0.001414, 1.547332], [1.525667, 3.878253, 1.547332], [4.409797, 4.044818, 1.547332], [-1.153658, 8.072845, 1.547332], [1.416924, 8.190789, 1.547332], [-1.316458, 11.969693, 1.547332], [3.028737, 4.128586, 0.0], [0.030937, 8.013495, -0.0], [1.31289, 1.82723, 1.547332], [1.645216, 10.164575, 1.547332], [4.331463, 0.998456, 0.0], [-1.355838, 10.969785, 0.0], [0.087226, 5.053437, 1.547332], [3.027162, 7.262376, 1.547332]]}}, {"material": "β-AlIn₀.₅Ga₀.₅O₃", "is_an_ordered_model_of_an_alloy": true, "strains_along_the_cell_vectors_in_the_plane_percent": [0.0, 0.0], "principal_strains_in_the_plane_percent": [0.0, 0.0], "strain_along_the_growth_percent": 0.36, "mean_bonds_A": {"In–O": 2.137, "Al–O": 1.979, "Al–O in tetrahedra": 1.792, "Ga–O in tetrahedra": 1.835}, "electronic_permittivity_r2scan": 3.44, "share_of_exact_exchange": 0.291, "orbitals_of_the_edges_r2scan": {"valence": {"O 2p": 0.969, "Al 3p": 0.018}, "conduction": {"O 2s": 0.265, "O 2p": 0.129, "In 5s": 0.235, "In 5p": 0.021, "Al 3s": 0.104, "Al 3p": 0.01, "Ga 4s": 0.233}}, "gap_eV": {"r²SCAN": 2.928, "HSE06": 4.001, "dielectric-dependent hybrid": 5.134, "that hybrid with spin–orbit coupling": 5.136}, "structure_before_relaxing_A": {"symbols": ["O", "O", "O", "O", "O", "O", "O", "O", "O", "O", "O", "O", "In", "In", "Al", "Al", "Al", "Al", "Ga", "Ga"], "cell": [[5.819, 0.0, 0.0], [-2.779204, 12.079406, 0.0], [0.0, 0.0, 3.068]], "positions": [[0.181521, 1.993102, 0.0], [2.795295, 2.089737, 0.0], [0.116998, 5.991385, 0.0], [2.922798, 6.088021, 0.0], [0.244502, 9.989669, 0.0], [2.858275, 10.086304, 0.0], [4.3124, 0.048318, 1.534], [1.634103, 3.949966, 1.534], [4.247877, 4.046601, 1.534], [-1.20808, 8.032805, 1.534], [1.405693, 8.12944, 1.534], [-1.272604, 12.031088, 1.534], [3.046905, 4.106998, 0.0], [-0.007108, 7.972408, 0.0], [1.382493, 1.932705, 1.534], [1.657303, 10.146701, 1.534], [4.375977, 1.087147, 0.0], [-1.33618, 10.99226, 0.0], [0.053422, 4.952557, 1.534], [2.986375, 7.12685, 1.534]]}, "structure_after_relaxing_A": {"symbols": ["O", "O", "O", "O", "O", "O", "O", "O", "O", "O", "O", "O", "In", "In", "Al", "Al", "Al", "Al", "Ga", "Ga"], "cell": [[5.819, 0.0, 0.0], [-2.779204, 12.079406, 0.0], [0.0, 0.0, 3.079194]], "positions": [[0.170277, 1.745842, 0.0], [2.750818, 1.848181, 0.0], [0.144945, 5.890488, 0.0], [2.894851, 6.188918, -0.0], [0.288978, 10.231225, -0.0], [2.86952, 10.333564, -0.0], [4.333233, 0.110347, 1.539597], [1.476904, 3.695236, 1.539597], [4.344047, 3.929458, 1.539597], [-1.304251, 8.149948, 1.539597], [1.562893, 8.38417, 1.539597], [-1.293437, 11.969059, 1.539597], [2.964664, 4.017843, -0.0], [0.075132, 8.061563, 0.0], [1.314176, 1.727732, 1.539597], [1.72562, 10.351674, 1.539597], [4.361218, 1.000508, -0.0], [-1.321421, 11.078898, 0.0], [0.050534, 4.875117, 1.539597], [2.989263, 7.204289, 1.539597]]}}], "superlattice": {"thicknesses_A": {"β-AlIn₀.₅Ga₀.₅O₃": 10.8, "β-In₀.₂₅Ga₁.₇₅O₃": 10.8}, "atoms_held": [2, 5, 9, 12, 16, 19, 22, 25, 29, 32, 36, 39, 44, 47, 50, 53, 58, 61, 64, 67, 71, 74, 78, 81, 85, 88, 93, 96, 100, 103, 107, 110, 113, 116, 121, 124, 127, 130, 135, 138], "structure_before_relaxing_A": {"symbols": ["O", "O", "O", "O", "O", "O", "O", "O", "O", "O", "O", "O", "O", "O", "O", "O", "O", "O", "O", "O", "O", "O", "O", "O", "O", "O", "O", "O", "O", "O", "O", "O", "O", "O", "O", "O", "O", "O", "O", "O", "O", "O", "In", "In", "In", "In", "In", "In", "In", "Al", "Al", "Al", "Al", "Al", "Al", "Al", "Al", "Al", "Al", "Al", "Al", "Al", "Al", "Ga", "Ga", "Ga", "Ga", "Ga", "Ga", "Ga", "O", "O", "O", "O", "O", "O", "O", "O", "O", "O", "O", "O", "O", "O", "O", "O", "O", "O", "O", "O", "O", "O", "O", "O", "O", "O", "O", "O", "O", "O", "O", "O", "O", "O", "O", "O", "O", "O", "O", "O", "O", "O", "In", "In", "In", "Ga", "Ga", "Ga", "Ga", "Ga", "Ga", "Ga", "Ga", "Ga", "Ga", "Ga", "Ga", "Ga", "Ga", "Ga", "Ga", "Ga", "Ga", "Ga", "Ga", "Ga", "Ga", "Ga", "Ga", "Ga"], "cell": [[5.819, 0.0, 0.0], [-2.779204, 12.079406, 0.0], [0.0, 0.0, 21.608506]], "positions": [[0.170277, 1.745842, 0.0], [0.170277, 1.745842, 3.079194], [0.170277, 1.745842, 6.158388], [0.170277, 1.745842, 9.237582], [2.750818, 1.848181, 3.079194], [2.750818, 1.848181, 6.158388], [2.750818, 1.848181, 9.237582], [0.144945, 5.890488, 0.0], [0.144945, 5.890488, 3.079194], [0.144945, 5.890488, 6.158388], [0.144945, 5.890488, 9.237582], [2.894851, 6.188918, 3.079194], [2.894851, 6.188918, 6.158388], [2.894851, 6.188918, 9.237582], [0.288978, 10.231225, 0.0], [0.288978, 10.231225, 3.079194], [0.288978, 10.231225, 6.158388], [0.288978, 10.231225, 9.237582], [2.86952, 10.333564, 3.079194], [2.86952, 10.333564, 6.158388], [2.86952, 10.333564, 9.237582], [4.333233, 0.110347, 1.539597], [4.333233, 0.110347, 4.618791], [4.333233, 0.110347, 7.697985], [1.476904, 3.695236, 1.539597], [1.476904, 3.695236, 4.618791], [1.476904, 3.695236, 7.697985], [1.476904, 3.695236, 10.777179], [4.344047, 3.929458, 1.539597], [4.344047, 3.929458, 4.618791], [4.344047, 3.929458, 7.697985], [-1.304251, 8.149948, 1.539597], [-1.304251, 8.149948, 4.618791], [-1.304251, 8.149948, 7.697985], [-1.304251, 8.149948, 10.777179], [1.562893, 8.38417, 1.539597], [1.562893, 8.38417, 4.618791], [1.562893, 8.38417, 7.697985], [-1.293437, 11.969059, 1.539597], [-1.293437, 11.969059, 4.618791], [-1.293437, 11.969059, 7.697985], [-1.293437, 11.969059, 10.777179], [2.964664, 4.017843, 0.0], [2.964664, 4.017843, 3.079194], [2.964664, 4.017843, 6.158388], [2.964664, 4.017843, 9.237582], [0.075132, 8.061563, 3.079194], [0.075132, 8.061563, 6.158388], [0.075132, 8.061563, 9.237582], [1.314176, 1.727732, 1.539597], [1.314176, 1.727732, 4.618791], [1.314176, 1.727732, 7.697985], [1.72562, 10.351674, 1.539597], [1.72562, 10.351674, 4.618791], [1.72562, 10.351674, 7.697985], [1.72562, 10.351674, 10.777179], [4.361218, 1.000508, 0.0], [4.361218, 1.000508, 3.079194], [4.361218, 1.000508, 6.158388], [4.361218, 1.000508, 9.237582], [-1.321421, 11.078898, 3.079194], [-1.321421, 11.078898, 6.158388], [-1.321421, 11.078898, 9.237582], [0.050534, 4.875117, 1.539597], [0.050534, 4.875117, 4.618791], [0.050534, 4.875117, 7.697985], [2.989263, 7.204289, 1.539597], [2.989263, 7.204289, 4.618791], [2.989263, 7.204289, 7.697985], [2.989263, 7.204289, 10.777179], [0.136344, 1.85919, 12.324512], [0.136344, 1.85919, 15.419177], [0.136344, 1.85919, 18.513842], [2.731912, 1.953419, 12.324512], [2.731912, 1.953419, 15.419177], [2.731912, 1.953419, 18.513842], [2.731912, 1.953419, 0.0], [0.173263, 6.061735, 12.324512], [0.173263, 6.061735, 15.419177], [0.173263, 6.061735, 18.513842], [2.977806, 6.263658, 12.324512], [2.977806, 6.263658, 15.419177], [2.977806, 6.263658, 18.513842], [2.977806, 6.263658, 0.0], [0.241401, 9.998396, 12.324512], [0.241401, 9.998396, 15.419177], [0.241401, 9.998396, 18.513842], [2.849867, 10.084739, 12.324512], [2.849867, 10.084739, 15.419177], [2.849867, 10.084739, 18.513842], [2.849867, 10.084739, 0.0], [1.518103, 12.077992, 10.777179], [1.518103, 12.077992, 13.871844], [1.518103, 12.077992, 16.966509], [1.518103, 12.077992, 20.061174], [1.525667, 3.878253, 13.871844], [1.525667, 3.878253, 16.966509], [1.525667, 3.878253, 20.061174], [4.409797, 4.044818, 10.777179], [4.409797, 4.044818, 13.871844], [4.409797, 4.044818, 16.966509], [4.409797, 4.044818, 20.061174], [-1.153658, 8.072845, 13.871844], [-1.153658, 8.072845, 16.966509], [-1.153658, 8.072845, 20.061174], [1.416924, 8.190789, 10.777179], [1.416924, 8.190789, 13.871844], [1.416924, 8.190789, 16.966509], [1.416924, 8.190789, 20.061174], [-1.316458, 11.969693, 13.871844], [-1.316458, 11.969693, 16.966509], [-1.316458, 11.969693, 20.061174], [3.028737, 4.128586, 12.324512], [3.028737, 4.128586, 15.419177], [3.028737, 4.128586, 18.513842], [0.030937, 8.013495, 12.324512], [0.030937, 8.013495, 15.419177], [0.030937, 8.013495, 18.513842], [0.030937, 8.013495, 0.0], [1.31289, 1.82723, 10.777179], [1.31289, 1.82723, 13.871844], [1.31289, 1.82723, 16.966509], [1.31289, 1.82723, 20.061174], [1.645216, 10.164575, 13.871844], [1.645216, 10.164575, 16.966509], [1.645216, 10.164575, 20.061174], [4.331463, 0.998456, 12.324512], [4.331463, 0.998456, 15.419177], [4.331463, 0.998456, 18.513842], [-1.355838, 10.969785, 12.324512], [-1.355838, 10.969785, 15.419177], [-1.355838, 10.969785, 18.513842], [-1.355838, 10.969785, 0.0], [0.087226, 5.053437, 10.777179], [0.087226, 5.053437, 13.871844], [0.087226, 5.053437, 16.966509], [0.087226, 5.053437, 20.061174], [3.027162, 7.262376, 13.871844], [3.027162, 7.262376, 16.966509], [3.027162, 7.262376, 20.061174]]}, "structure_after_relaxing_A": {"symbols": ["O", "O", "O", "O", "O", "O", "O", "O", "O", "O", "O", "O", "O", "O", "O", "O", "O", "O", "O", "O", "O", "O", "O", "O", "O", "O", "O", "O", "O", "O", "O", "O", "O", "O", "O", "O", "O", "O", "O", "O", "O", "O", "In", "In", "In", "In", "In", "In", "In", "Al", "Al", "Al", "Al", "Al", "Al", "Al", "Al", "Al", "Al", "Al", "Al", "Al", "Al", "Ga", "Ga", "Ga", "Ga", "Ga", "Ga", "Ga", "O", "O", "O", "O", "O", "O", "O", "O", "O", "O", "O", "O", "O", "O", "O", "O", "O", "O", "O", "O", "O", "O", "O", "O", "O", "O", "O", "O", "O", "O", "O", "O", "O", "O", "O", "O", "O", "O", "O", "O", "O", "O", "In", "In", "In", "Ga", "Ga", "Ga", "Ga", "Ga", "Ga", "Ga", "Ga", "Ga", "Ga", "Ga", "Ga", "Ga", "Ga", "Ga", "Ga", "Ga", "Ga", "Ga", "Ga", "Ga", "Ga", "Ga", "Ga", "Ga"], "cell": [[5.819, 0.0, 0.0], [-2.779204, 12.079406, 0.0], [0.0, 0.0, 21.608506]], "positions": [[0.137882, 1.771119, 0.07976], [0.163145, 1.755358, 3.091002], [0.170277, 1.745842, 6.158388], [0.128543, 1.775166, 9.164065], [2.755764, 1.871982, 3.073483], [2.750818, 1.848181, 6.158388], [2.765451, 1.884656, 9.188051], [0.182312, 6.048892, 0.016456], [0.184351, 5.897477, 3.096285], [0.144945, 5.890488, 6.158388], [0.170568, 5.903701, 9.218081], [2.94798, 6.239414, 3.043562], [2.894851, 6.188918, 6.158388], [2.945186, 6.250123, 9.276176], [0.270811, 10.053657, 0.042171], [0.280873, 10.205877, 3.070626], [0.288978, 10.231225, 6.158388], [0.273734, 10.19082, 9.245046], [2.868712, 10.289734, 3.083511], [2.86952, 10.333564, 6.158388], [2.862019, 10.261228, 9.222773], [4.316291, 0.061281, 1.556518], [4.333233, 0.110347, 4.618791], [4.3229, 0.081466, 7.684099], [1.493166, 3.744628, 1.530919], [1.476904, 3.695236, 4.618791], [1.491197, 3.708426, 7.700664], [1.51157, 3.81756, 10.785688], [4.378136, 3.996009, 1.542998], [4.344047, 3.929458, 4.618791], [4.342585, 3.950156, 7.696561], [-1.211272, 8.10577, 1.375266], [-1.304251, 8.149948, 4.618791], [-1.299996, 8.161827, 7.716246], [-1.220756, 8.113489, 10.951903], [1.504722, 8.319481, 1.463376], [1.562893, 8.38417, 4.618791], [1.544228, 8.373565, 7.708098], [-1.289825, 11.999609, 1.598826], [-1.293437, 11.969059, 4.618791], [-1.297148, 11.964797, 7.698947], [-1.30314, 11.952963, 10.721393], [3.017718, 4.060113, -0.011201], [2.974614, 4.062072, 3.070079], [2.964664, 4.017843, 6.158388], [2.988984, 4.073888, 9.24966], [0.056348, 8.034976, 3.0364], [0.075132, 8.061563, 6.158388], [0.04806, 8.030254, 9.292114], [1.329856, 1.766916, 1.576998], [1.314176, 1.727732, 4.618791], [1.328118, 1.740473, 7.678235], [1.673047, 10.280846, 1.576435], [1.72562, 10.351674, 4.618791], [1.716469, 10.319564, 7.678702], [1.668908, 10.2653, 10.732376], [4.349227, 0.992805, 0.047694], [4.356979, 1.002563, 3.078175], [4.361218, 1.000508, 6.158388], [4.341967, 0.992263, 9.202188], [-1.330885, 11.059209, 3.096731], [-1.321421, 11.078898, 6.158388], [-1.340104, 11.033613, 9.208223], [0.080994, 4.955075, 1.51181], [0.050534, 4.875117, 4.618791], [0.059147, 4.875506, 7.695319], [3.01242, 7.242674, 1.476983], [2.989263, 7.204289, 4.618791], [2.987765, 7.216315, 7.703035], [3.006773, 7.247312, 10.841989], [0.139586, 1.836615, 12.305592], [0.136344, 1.85919, 15.419177], [0.139146, 1.843514, 18.526423], [2.726403, 1.922271, 12.327566], [2.731912, 1.953419, 15.419177], [2.73093, 1.945639, 18.514868], [2.773732, 1.88863, 0.056119], [0.170121, 6.062834, 12.311762], [0.173263, 6.061735, 15.419177], [0.18037, 6.063969, 18.518285], [2.945438, 6.217169, 12.3584], [2.977806, 6.263658, 15.419177], [2.974431, 6.250925, 18.505541], [2.950453, 6.205381, -0.037647], [0.265512, 10.05108, 12.28663], [0.241401, 9.998396, 15.419177], [0.247207, 10.010641, 18.525832], [2.809799, 10.19846, 12.255089], [2.849867, 10.084739, 15.419177], [2.839935, 10.115621, 18.536776], [2.827193, 10.1997, 0.073187], [1.533543, 12.118845, 10.708797], [1.515548, 12.093169, 13.868084], [1.518103, 12.077992, 16.966509], [1.529749, 12.144497, 20.135622], [1.517707, 3.868909, 13.876827], [1.525667, 3.878253, 16.966509], [1.51139, 3.84299, 20.071229], [4.384032, 3.991113, 10.786691], [4.414046, 4.044878, 13.875171], [4.409797, 4.044818, 16.966509], [4.416455, 4.03179, 20.060438], [-1.158083, 8.084686, 13.893163], [-1.153658, 8.072845, 16.966509], [-1.15192, 8.07457, 20.035932], [1.49685, 8.317817, 10.862383], [1.42951, 8.209615, 13.864463], [1.416924, 8.190789, 16.966509], [1.437229, 8.216398, 20.070915], [-1.320739, 11.958567, 13.8656], [-1.316458, 11.969693, 16.966509], [-1.301499, 11.964909, 20.074105], [3.017997, 4.079188, 12.34009], [3.028737, 4.128586, 15.419177], [3.027155, 4.106977, 18.516064], [0.053655, 8.05776, 12.381463], [0.030937, 8.013495, 15.419177], [0.0383, 8.027825, 18.504035], [0.061637, 8.052631, -0.05932], [1.294688, 1.781378, 10.734374], [1.308412, 1.808841, 13.86372], [1.31289, 1.82723, 16.966509], [1.286432, 1.801745, 20.103295], [1.659963, 10.195737, 13.84595], [1.645216, 10.164575, 16.966509], [1.661464, 10.222173, 20.105342], [4.332073, 0.979165, 12.29363], [4.331463, 0.998456, 15.419177], [4.328421, 0.988636, 18.534148], [-1.351099, 10.988113, 12.292135], [-1.355838, 10.969785, 15.419177], [-1.352631, 10.979308, 18.521227], [-1.341212, 11.007014, 0.044801], [0.069004, 4.980086, 10.810126], [0.089608, 5.055162, 13.868211], [0.087226, 5.053437, 16.966509], [0.089292, 5.051863, 20.063952], [3.031527, 7.253279, 13.877222], [3.027162, 7.262376, 16.966509], [3.032857, 7.246471, 20.050233]]}}, "run_times": ["r²SCAN relaxation of a strained layer in the DFT code, 2 runs (20 atoms): 27 to 36 s each on 16 vCPUs (AMD EPYC).", "r²SCAN bands and permittivity of a strained layer in the DFT code, 2 runs (20 atoms): 97 to 131 s each on 16 vCPUs (AMD EPYC, Intel Xeon).", "r²SCAN, HSE06, dielectric-dependent hybrid and spin–orbit levels of a strained layer in the DFT code, 2 runs (20 atoms): 65 to 78 s each on 16 vCPUs (AMD EPYC).", "r²SCAN relaxation of the superlattice (140 atoms): 108 s on 16 vCPUs (AMD EPYC)."]}